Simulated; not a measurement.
{"formula": "Mg5In12Sn2", "space_group": "C2/m", "property": "Mössbauer parameters", "of": {"nucleus": "119Sn"}, "method": {"name": "r²SCAN", "program": "dft", "known_error": "In our tests its isomer shifts missed 27 measured ones by 0.12 mm/s on average, and its splittings were typically a quarter off, and too large for tin(II)."}, "notes": ["The parameters are for atoms at rest. Velocities are for the γ ray of 23.87 keV. The splitting has the sign of eQVzz, for the excited level's tabulated quadrupole moment Q of −132 mb (Stone, IAEA, INDC(NDS)-0833, 2021).", "The isomer shift is against CaSnO₃ or SnO₂, from the density at the nucleus by a straight line that is fitted to the measured shifts of 27 sites. How well it ranks similar crystals hasn't been tested.", "Spin–orbit coupling is left out, which can move the gradients at and beside In and Sn. In our tests it moved some heavy elements' by next to nothing, and Bi's in Bi₂Se₃ by over half."], "values": {"sites": {"Sn": {"isomer_shift_mm_per_s": 2.69, "quadrupole_splitting_mm_per_s": -0.27, "Vzz_1e21_V_per_m2": 3.21, "asymmetry": 0.18, "Vzz_axis": "along c"}}}, "structure": {"cell": {"a": 14.254, "b": 9.263, "c": 7.26, "beta": 89.56}, "sites": [["Mg", "2a", 0, 0, 0], ["Mg", "4i", 0.2421, 0, 0.0035], ["Mg", "4i", 0.3499, 0, 0.5991], ["In", "4i", 0.1475, 0, 0.3924], ["In", "4i", 0.4453, 0, 0.2119], ["In", "8j", 0.1035, 0.2646, 0.0969], ["In", "8j", 0.1992, 0.2375, 0.7009], ["Sn", "4h", 0, 0.2403, 0.5]], "relaxed_in": "r²SCAN", "starting_structure": "a calculated one from the Alexandria database"}, "ground_state": {"method": "r²SCAN", "program": "dft", "energy_above_hull_meV_per_atom": 78, "magnetic_order": "none"}, "notes_on_the_results": {"notes": ["At Sn, a coarser mesh of k-points changes the quadrupole splitting by 0.04 mm/s.", "By Löwdin's projections, Sn's valence shell holds 1.55 s and 2.52 p electrons, of which the p orbital along the axis of Vzz holds 0.78 electrons, and the two across it 0.87 each on average. These counts move charge from anions to cations, so they compare only between sites with like neighbours, and to about 0.03 electron. In our tests an imbalance of under 0.2 electron followed the gradient poorly. In a few test crystals an s electron was worth about +3.6 mm/s of shift, and a p electron −0.4."]}, "run_times": {"this_property": ["r²SCAN single point with electric field gradients, 2 runs (19 atoms): 37 s (192 k-points) and 41 s (420 k-points) on 16 vCPUs (Intel Xeon).", "r²SCAN single point (19 atoms, 192 k-points): 35 s on 16 vCPUs (Intel Xeon).", "Together these used 30 vCPU-minutes."]}}